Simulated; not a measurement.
{"formula": "Na2CoTiF8", "space_group": "Cmmm", "property": "effective masses", "method": {"name": "r²SCAN+U without spin–orbit coupling or phonons, as the bare bands' conductivity masses, averaged over each edge's carriers at 300 K", "program": "The DFT code and BoltzTraP2 26.3.1"}, "notes": ["A carrier's mass is the harmonic mean over directions.", "The distance to the next band is the least at one k-point, among the states within 0.1 eV of the edge.", "The masses are averaged over magnetic domains.", "The moments are held in their order, which a real crystal may have lost at 300 K. Another order, even of nearly the same energy, can halve or double a heavy mass.", "Values are capped at 50 mₑ. A heavier mass is only rough, and the interpolation's noise can make it far too light.", "These masses can depend strongly on the U, and with the same U two codes differed by a quarter in one of our tests. Real carriers in such a crystal may hop as small polarons, which are left out.", "The remaining notes are on the crystal's structure and ground state.", "In our tests on five chlorides and bromides, the gap in r²SCAN with a U was up to 1.5 eV too narrow. We have tested no fluoride, whose gap may be several eV too narrow.", "r²SCAN+U can choose the wrong magnetic order, or give one to a crystal that really has none."], "caution": "Some of these results are doubtful; see the notes after them.", "values": {"electron_mass_mₑ": "over 50", "electron_masses_by_direction_mₑ": {"along c": "over 50", "along b": "over 50", "along a": "over 50"}, "electron_density_of_states_mass_mₑ": 35, "effective_density_of_conduction_states_at_300_K_per_cm3": 5.2e+21, "distance_to_the_next_conduction_band_of_its_spin_eV": 0.04, "hole_mass_mₑ": "over 50", "hole_masses_by_direction_mₑ": {"along a": "over 50", "along b": "over 50", "along c": "over 50"}, "hole_density_of_states_mass_mₑ": 33, "effective_density_of_valence_states_at_300_K_per_cm3": 4.7e+21, "distance_to_the_next_valence_band_of_its_spin_eV": 0.71}, "structure": {"cell": {"a": 6.835, "b": 7.15, "c": 6.445}, "sites": [["Na", "4k", 0, 0, 0.2433], ["Co", "2b", 0.5, 0, 0], ["Ti", "2c", 0.5, 0, 0.5], ["F", "4g", 0.2243, 0, 0], ["F", "4h", 0.2281, 0, 0.5], ["F", "8n", 0, 0.3227, 0.2822]], "relaxed_in": "r²SCAN+U (U = 2.3 eV on Co and 1.4 eV on Ti)", "starting_structure": "a calculated one from the Alexandria database"}, "ground_state": {"method": "r²SCAN+U", "program": "dft", "energy_above_hull_meV_per_atom": 61, "magnetic_order": "antiferromagnetic", "kind_of_order_is_decided_in_this_method": false}, "notes_on_the_results": {"notes": ["Electrons: 500 mₑ along c, 990 along b and 1400 along a, with a harmonic mean of 800. Their density-of-states mass, with all bands and valleys, is 35.0 mₑ. At the edge's own wavevector, the next band of its spin lies 0.06 eV higher. Among the states within 0.1 eV of the edge, that vertical distance falls to about 0.04 eV.", "Holes: 860 mₑ along a, 900 along b and 6000 along c, with a harmonic mean of 1200. Their density-of-states mass, with all bands and valleys, is 32.9 mₑ. At the edge's own wavevector, the next band of its spin lies 0.76 eV lower. Among the states within 0.1 eV of the edge, that vertical distance falls to about 0.71 eV.", "The magnetic cell is twice as large as the crystal's primitive cell. That folds the bands, so the next band can be the same one, brought from another wavevector.", "The remaining notes are on the crystal's structure and ground state.", "The magnetic order is undecided, since the lowest states are too close to rank with confidence."], "on_the_method": {"known_error": "We have no test on magnets or on bands as narrow as its electrons' and holes', whose masses depend strongly on the functional and the U, and whose real carriers often hop as small polarons."}}, "run_times": {"this_property": ["r²SCAN+U single point with band energies, 5 runs (24 atoms, 128 k-points, spin-polarised): from 23 s (bands at 1 k-point) to 2.1 min (bands at 320 k-points) on 16 vCPUs (Intel Xeon), summing to 5.2 min.", "BoltzTraP2, band interpolation and Boltzmann transport (24 atoms, 14 bands, 54 irreducible k-points): 7 s on 4 vCPUs (AMD EPYC).", "Together these used 84 vCPU-minutes."]}}